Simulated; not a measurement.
{"formula": "CoAuSb6", "space_group": "C2/m", "property": "Bader charges", "method": {"name": "r²SCAN+rVV10, with Bader's analysis of the density", "program": "our DFT code", "known_error": "In our tests on over 100 crystals, our DFT code's and VASP's mean charges of an element differed by 0.01 e in the median, and by about 0.3 e at most, in perchlorates, where our DFT code's match a calculation with all the electrons."}, "notes": ["Sites are numbered by element in the order of the structure's list, and are given only where an element's atoms differ by 0.05 e or more.", "A Bader charge is not an oxidation state: in a salt it's usually smaller, and in an alloy it also counts how the atoms share the space.", "Our own script averages the atoms' charges, and gives any maximum of the density on a bond between two like atoms of a non-metal or metalloid to those atoms.", "Electrons between the atoms, as in an electride, count as an atom's unless the density has a maximum there.", "The values leave out spin–orbit coupling.", "The remaining notes are on the crystal's structure and ground state.", "r²SCAN puts the magnetic metals Cr, Fe and Co too low in energy beside many of their compounds, so one that has been made can seem unstable, most of all where that element is among its competing phases."], "caution": "The crystal's structure or ground state is in some doubt; see the notes after the results.", "values": {"mean_charges_e": {"Co": -0.19, "Au": -0.65, "Sb": 0.14}, "charges_of_unlike_sites_e": {"Sb1": 0.22, "Sb2": 0.08, "Sb3": 0.13, "Sb4": 0.14}, "mean_basin_volumes_Å3": {"Co": 13.9, "Au": 24.3, "Sb": 27.7}}, "structure": {"cell": {"a": 13.199, "b": 9.315, "c": 9.394, "beta": 134.43}, "sites": [["Co", "4e", 0.25, 0.25, 0], ["Au", "4f", 0.25, 0.25, 0.5], ["Sb", "4i", 0.143, 0, 0.2919], ["Sb", "4i", 0.1718, 0, 0.0126], ["Sb", "8j", 0.0156, 0.345, 0.8588], ["Sb", "8j", 0.1539, 0.1582, 0.6698]], "relaxed_in": "r²SCAN+rVV10", "starting_structure": "a calculated one from the Alexandria database"}, "ground_state": {"method": "r²SCAN+rVV10", "program": "our DFT code", "energy_above_hull_meV_per_atom": 77, "magnetic_order": "ferromagnetic", "kind_of_order_is_decided_in_this_method": false}, "notes_on_the_results": {"notes": ["The remaining notes are on the crystal's structure and ground state.", "The magnetic order is undecided, since the lowest states are too close to rank with confidence. DFT often gives a metal weak moments that the real one lacks, so this one's may not be real."]}, "run_times": {"this_property": ["Our DFT code, r²SCAN+rVV10 single point with Bader charges (16 atoms, 6×6×6 k-mesh, spin-polarised): 4.1 min on 16 vCPUs (Intel Xeon)."]}}